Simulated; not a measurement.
{"material": "amorphous SiO₂/largely crystalline HfO₂ with an oxide layer of 75% V and 25% Mg", "family": "dipole layers between amorphous silica and largely crystalline hafnia", "design": {"dopant": "Mg", "codopant": "V", "share": 75}, "added_cations_1e14_per_cm2": {"Mg": 1.81, "V": 5.44}, "method": "Learned potentials made this structure. NEP89 quenched the two films, and PET-MAD relaxed them, and then, with every mass set to 25 u, melted the middle of the stack at 5000 K, held it at 3200 K for 4.5 ps, cooled it to 1400 K in 9 ps and then to 100 K, and relaxed it. r²SCAN at 500 eV (PAW, Γ point, dipole correction) then relaxed it for up to 12 steps, towards 0.12 eV/Å. Atoms tagged 0 stayed where the potentials put them, and those tagged 2 moved as one body. The undoped stacks' and crystalline oxides' values were calculated beforehand in the DFT code, with the same PAW files. A threshold shift is the vacuum step of a blank, which is the same stack with a layer of HfO₂, less this stack's.", "check_against_measurements": "This method missed its check: for six elements, differences between mean shifts were 0.32 V off, where 0.25 was allowed and predicting no change gives 0.44. That supports a large change's direction, and not its size. The other quantities are unchecked. No measured shift was compared for V.", "limits": "There is no silicon channel, gate metal or fixed charge, and the layer was put at the interface by hand. The potentials have no explicit long-range electrostatics. PET-MAD's energies favour large dipoles more than r²SCAN's do, so it probably exaggerates differences between layers. The slab's free faces can set its gap. The melt's height is fixed by an assumed volume for each oxide, which the added thickness mostly repeats.", "note": "This is one small glass. Its step scatters from glass to glass by 0.6 to 1.2 V, depending on the layer, so only the mean of many is a prediction. A state's shares are as the DFT code divides it among the atoms, and another division would give other shares.", "zero_of_the_shifts": "The blank only adds HfO₂ to HfO₂, which should shift nothing, yet its vacuum step lies 0.26 ± 0.05 V from that of the stack with no layer, for an unknown cause. So the zero of these shifts is unsure by about that much, and those from the blank were mostly more negative than the measured ones. This layer's mean shift is negative from the blank and positive from the stack with no layer, so the calculation doesn't show which way it moves a threshold.", "threshold_shift_of_all_cells_V": {"mean": -0.154, "standard_error": 0.07, "cells": 122, "mean_from_the_stack_with_no_layer": 0.121}, "r2SCAN": {"vacuum_step_hafnia_less_silica_eV": -2.929, "slab_gap_eV": 0.715, "highest_filled_state_shares": {"O": 0.94, "Si": 0.04, "Hf": 0.0, "V": 0.0, "Mg": 0.01}, "lowest_empty_state_shares": {"O": 0.25, "Si": 0.0, "Hf": 0.05, "V": 0.7, "Mg": 0.0}, "threshold_shift_V": 1.336, "largest_force_left_eV_per_angstrom": 0.115, "dopants": {"Mg": {"effective_coordination_number": 3.66, "oxygen_bond_angstrom": 1.964, "share_of_its_oxygens_on_Si": 0.62, "share_of_its_oxygens_on_Hf": 0.38}, "V": {"effective_coordination_number": 3.78, "oxygen_bond_angstrom": 1.71, "share_of_its_oxygens_on_Si": 0.04, "share_of_its_oxygens_on_Hf": 0.79}}, "Si_O_Si_bridges": 46, "oxygens_on_one_Si": 4, "O_O_bonds": 0}, "structure_from_the_learned_potentials": {"cell_angstrom": [10.5, 10.5, 30.0], "elements": "O O O Si O O Si O O Si Si Si O O Si Si O Si O Si O Si Si Si O O Si O Si O O O Si Si O O Si O O Si O O Si O O O O O O O O O O Si O Si Si O O Si O O O O O O O O Si O O O O O O O Hf Hf Hf Hf Hf Hf O Hf O Hf O O O O Hf O Hf O O O Hf O O Hf O O O O O O Hf Hf O O O O Hf Hf O O O O O O O O O O Hf O O O O O Hf Hf Hf Hf O Hf O Hf O O O O O Hf O O V V V O V O Mg V O O O V O O O O O O O O O Mg O", "tags": "1001000010000011101111011111001000101000010000101111001100011000011101012112222121111112122211222211221111112121212121112122212122112222121212211111111111111111111111111", "positions_angstrom": [[1.073, 10.331, 13.167], [1.394, 6.51, 7.722], [8.62, 4.161, 5.465], [0.391, 6.635, 11.398], [8.257, 10.079, 9.005], [5.277, 7.773, 5.937], [3.845, 8.242, 6.505], [9.301, 0.424, 6.903], [5.377, 8.215, 10.462], [4.896, 7.31, 9.216], [1.675, 0.043, 9.091], [8.517, 4.153, 8.593], [9.757, 8.275, 7.636], [2.667, 0.768, 8.054], [8.402, 10.209, 10.626], [6.895, 2.455, 11.406], [5.535, 2.395, 12.284], [6.628, 7.547, 6.791], [4.139, 6.064, 9.989], [2.436, 0.067, 12.216], [4.018, 2.144, 10.176], [6.502, 7.926, 11.616], [4.367, 3.67, 6.508], [4.233, 8.146, 13.414], [9.851, 10.371, 11.195], [9.636, 5.731, 11.954], [8.174, 5.236, 11.445], [0.666, 7.777, 12.514], [2.022, 5.938, 6.34], [6.277, 7.185, 8.358], [7.749, 8.869, 11.282], [3.202, 4.806, 6.373], [3.911, 0.792, 7.043], [8.727, 9.536, 7.554], [6.495, 2.719, 9.835], [3.847, 7.892, 8.109], [0.578, 8.813, 13.756], [3.892, 2.138, 6.085], [4.679, 3.568, 8.097], [0.535, 7.675, 8.443], [0.061, 2.708, 6.634], [7.772, 3.728, 11.967], [7.195, 4.681, 6.136], [7.486, 8.92, 6.723], [1.434, 8.998, 8.687], [0.747, 5.16, 5.623], [9.426, 9.1, 14.019], [3.81, 9.864, 6.262], [0.025, 7.178, 9.909], [7.622, 1.006, 11.371], [7.47, 6.745, 14.79], [2.983, 1.591, 12.511], [7.202, 4.192, 7.673], [10.064, 4.243, 6.285], [7.031, 6.365, 11.698], [3.37, 5.725, 11.426], [5.148, 2.332, 9.026], [7.341, 6.294, 6.074], [0.371, 0.977, 8.89], [4.009, 2.597, 11.742], [2.173, 0.015, 10.624], [2.702, 7.331, 5.75], [9.688, 4.899, 7.736], [8.979, 2.593, 8.71], [5.714, 4.137, 5.658], [1.758, 5.786, 11.228], [3.664, 4.177, 11.849], [8.302, 5.049, 9.863], [9.943, 1.676, 7.758], [3.809, 6.754, 12.595], [5.21, 1.019, 8.039], [3.416, 9.377, 12.667], [10.064, 0.849, 24.535], [9.419, 7.748, 16.325], [8.213, 4.182, 19.015], [1.315, 3.242, 22.519], [3.067, 4.66, 23.0], [1.314, 1.997, 24.107], [8.32, 7.242, 24.11], [9.807, 5.488, 19.341], [6.567, 4.661, 23.0], [7.865, 2.782, 20.439], [5.114, 5.399, 16.031], [8.49, 8.414, 20.372], [5.024, 10.125, 18.825], [3.115, 0.454, 18.738], [6.452, 4.423, 20.889], [8.326, 8.491, 22.527], [2.343, 7.016, 20.42], [1.316, 5.77, 22.72], [10.067, 9.906, 23.013], [1.318, 8.492, 22.527], [1.112, 2.663, 20.473], [6.747, 8.143, 19.018], [10.07, 8.538, 24.489], [3.066, 8.54, 24.483], [8.316, 1.995, 24.105], [3.064, 3.292, 24.475], [7.326, 5.983, 17.379], [6.603, 5.774, 19.248], [10.065, 3.291, 24.48], [4.815, 0.522, 22.716], [9.75, 1.886, 20.399], [6.526, 1.197, 16.736], [10.346, 7.427, 19.728], [4.475, 2.749, 15.568], [5.062, 8.783, 20.359], [3.938, 4.02, 17.004], [4.818, 5.774, 22.712], [4.878, 6.784, 19.966], [6.564, 3.291, 24.471], [3.04, 4.469, 20.757], [3.064, 9.908, 23.009], [8.305, 2.187, 15.955], [3.071, 6.097, 24.528], [6.129, 1.86, 20.491], [8.318, 0.518, 22.721], [10.358, 4.441, 20.903], [8.67, 1.475, 14.319], [2.98, 1.824, 20.519], [3.066, 0.852, 24.531], [1.041, 0.749, 19.255], [1.314, 0.52, 22.722], [4.813, 3.248, 22.516], [6.565, 9.909, 23.008], [6.756, 9.605, 20.963], [6.568, 6.098, 24.527], [3.835, 2.385, 18.278], [8.322, 3.242, 22.519], [8.318, 5.771, 22.716], [6.956, 10.07, 18.036], [4.631, 3.027, 20.259], [4.814, 1.997, 24.101], [4.819, 7.244, 24.106], [10.066, 6.096, 24.532], [10.067, 4.657, 23.004], [8.935, 9.524, 18.636], [1.318, 7.243, 24.111], [8.204, 6.429, 20.264], [6.569, 8.54, 24.48], [3.177, 9.658, 20.736], [4.817, 8.496, 22.524], [6.563, 0.851, 24.529], [1.304, 8.775, 20.144], [9.707, 1.105, 17.277], [5.048, 4.483, 18.766], [6.796, 5.52, 15.843], [8.374, 8.258, 15.285], [0.642, 4.162, 17.016], [5.153, 0.43, 14.462], [3.321, 5.889, 19.712], [5.826, 8.328, 13.02], [9.573, 0.468, 12.981], [9.694, 0.635, 18.869], [7.325, 9.272, 16.238], [0.825, 3.565, 18.666], [2.201, 9.098, 18.35], [4.876, 1.101, 15.847], [1.272, 8.494, 15.106], [3.529, 0.224, 16.674], [2.851, 5.681, 18.147], [10.076, 9.694, 20.894], [2.111, 4.141, 16.164], [9.981, 3.366, 16.127], [4.056, 8.119, 14.98], [0.002, 5.668, 17.42], [7.936, 1.182, 19.021], [2.756, 8.843, 16.193], [7.342, 3.935, 15.556]]}, "structure_after_r2SCAN": {"cell_angstrom": [10.5, 10.5, 30.0], "elements": "O O O Si O O Si O O Si Si Si O O Si Si O Si O Si O Si Si Si O O Si O Si O O O Si Si O O Si O O Si O O Si O O O O O O O O O O Si O Si Si O O Si O O O O O O O O Si O O O O O O O Hf Hf Hf Hf Hf Hf O Hf O Hf O O O O Hf O Hf O O O Hf O O Hf O O O O O O Hf Hf O O O O Hf Hf O O O O O O O O O O Hf O O O O O Hf Hf Hf Hf O Hf O Hf O O O O O Hf O O V V V O V O Mg V O O O V O O O O O O O O O Mg O", "tags": "1001000010000011101111011111001000101000010000101111001100011000011101012112222121111112122211222211221111112121212121112122212122112222121212211111111111111111111111111", "positions_angstrom": [[1.164, 10.379, 13.082], [1.394, 6.51, 7.722], [8.62, 4.161, 5.465], [0.436, 6.62, 11.38], [8.257, 10.079, 9.005], [5.277, 7.773, 5.937], [3.845, 8.242, 6.505], [9.301, 0.424, 6.903], [5.378, 8.226, 10.457], [4.896, 7.31, 9.216], [1.675, 0.043, 9.091], [8.517, 4.153, 8.593], [9.757, 8.275, 7.636], [2.667, 0.768, 8.054], [8.467, 10.183, 10.604], [6.98, 2.45, 11.375], [5.626, 2.378, 12.259], [6.628, 7.547, 6.791], [4.16, 6.052, 9.987], [2.548, 0.078, 12.176], [4.039, 2.164, 10.19], [6.531, 7.921, 11.574], [4.367, 3.67, 6.508], [4.295, 8.105, 13.372], [9.943, 10.252, 11.118], [9.669, 5.745, 11.962], [8.212, 5.252, 11.425], [0.762, 7.772, 12.473], [2.022, 5.938, 6.34], [6.277, 7.185, 8.358], [7.759, 8.893, 11.286], [3.202, 4.806, 6.373], [3.911, 0.792, 7.043], [8.727, 9.536, 7.554], [6.525, 2.674, 9.821], [3.847, 7.892, 8.109], [0.702, 8.867, 13.655], [3.892, 2.138, 6.085], [4.679, 3.568, 8.097], [0.535, 7.675, 8.443], [0.061, 2.708, 6.634], [7.826, 3.741, 11.951], [7.195, 4.681, 6.136], [7.486, 8.92, 6.723], [1.434, 8.998, 8.687], [0.747, 5.16, 5.623], [9.549, 9.164, 13.896], [3.81, 9.864, 6.262], [0.045, 7.16, 9.909], [7.81, 1.051, 11.389], [7.818, 6.78, 14.417], [3.107, 1.576, 12.536], [7.202, 4.192, 7.673], [10.064, 4.243, 6.285], [7.051, 6.363, 11.649], [3.396, 5.701, 11.41], [5.148, 2.332, 9.026], [7.341, 6.294, 6.074], [0.371, 0.977, 8.89], [4.096, 2.605, 11.749], [2.257, 0.031, 10.599], [2.702, 7.331, 5.75], [9.688, 4.899, 7.736], [8.979, 2.593, 8.71], [5.714, 4.137, 5.658], [1.78, 5.732, 11.225], [3.733, 4.175, 11.881], [8.329, 5.063, 9.853], [9.943, 1.676, 7.758], [3.814, 6.742, 12.571], [5.21, 1.019, 8.039], [3.487, 9.372, 12.667], [10.664, 0.845, 24.136], [9.598, 7.814, 16.159], [8.775, 4.335, 18.538], [1.914, 3.238, 22.12], [3.667, 4.655, 22.601], [1.914, 1.993, 23.708], [8.92, 7.237, 23.711], [10.398, 5.551, 18.918], [7.166, 4.656, 22.6], [8.501, 2.914, 19.937], [5.482, 5.398, 15.538], [9.062, 8.466, 19.975], [5.499, 10.134, 18.489], [3.615, 0.509, 18.409], [7.042, 4.433, 20.478], [8.926, 8.487, 22.128], [2.874, 6.912, 20.023], [1.916, 5.766, 22.32], [10.667, 9.902, 22.614], [1.918, 8.487, 22.127], [1.69, 2.753, 20.044], [7.296, 8.166, 18.731], [10.67, 8.534, 24.09], [3.666, 8.536, 24.084], [8.916, 1.99, 23.706], [3.664, 3.288, 24.076], [7.606, 6.084, 16.97], [7.141, 5.897, 18.876], [10.665, 3.286, 24.081], [5.415, 0.517, 22.317], [10.305, 1.932, 19.96], [6.821, 1.293, 16.491], [10.877, 7.478, 19.295], [4.856, 2.736, 15.148], [5.631, 8.802, 19.998], [4.4, 4.038, 16.574], [5.417, 5.77, 22.312], [5.384, 6.832, 19.576], [7.163, 3.287, 24.072], [3.599, 4.438, 20.346], [3.664, 9.904, 22.61], [8.708, 2.284, 15.893], [3.67, 6.093, 24.129], [6.819, 1.882, 19.822], [8.918, 0.514, 22.321], [10.868, 4.464, 20.513], [8.92, 1.446, 14.301], [3.582, 1.852, 20.162], [3.665, 0.847, 24.132], [1.63, 1.034, 18.777], [1.913, 0.515, 22.323], [5.413, 3.243, 22.117], [7.165, 9.904, 22.609], [7.33, 9.703, 20.558], [7.167, 6.093, 24.128], [4.393, 2.435, 17.91], [8.921, 3.238, 22.119], [8.918, 5.766, 22.317], [7.399, 10.287, 17.772], [5.24, 3.034, 19.826], [5.414, 1.993, 23.702], [5.419, 7.24, 23.707], [10.666, 6.092, 24.133], [10.667, 4.653, 22.605], [9.371, 9.752, 18.346], [1.917, 7.238, 23.712], [8.782, 6.476, 19.876], [7.168, 8.535, 24.081], [3.732, 9.643, 20.4], [5.417, 8.492, 22.125], [7.163, 0.847, 24.13], [1.879, 8.688, 19.864], [10.548, 0.983, 16.727], [5.521, 4.59, 18.404], [7.162, 5.54, 15.437], [8.554, 8.308, 15.108], [1.129, 4.278, 16.587], [5.559, 0.34, 14.199], [3.895, 5.835, 19.267], [5.877, 8.278, 12.993], [9.691, 0.546, 12.824], [10.347, 0.766, 18.322], [7.507, 9.332, 16.073], [1.312, 3.756, 18.279], [2.601, 9.19, 18.076], [5.24, 1.103, 15.526], [1.385, 8.576, 15.018], [3.869, 0.285, 16.37], [3.322, 5.671, 17.733], [10.71, 9.702, 20.515], [2.588, 4.149, 15.731], [10.419, 3.429, 15.842], [4.171, 8.046, 14.94], [0.503, 5.796, 16.963], [8.687, 1.623, 18.128], [2.92, 8.931, 16.03], [7.764, 3.965, 15.288]]}, "run_times": ["melt and quench of 2 cells with the learned potential PET-MAD, 64 runs (169 atoms): 4,422 to 5,879 s each on 4 vCPUs (AMD EPYC).", "r²SCAN relaxation, 128 runs (169 atoms): 109 to 1,428 s each on 16 vCPUs (AMD EPYC, Intel Xeon).", "HSE06 single point, 4 runs (169 atoms): 686 to 1,022 s each on 16 vCPUs (AMD EPYC)."]}